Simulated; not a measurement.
{"formula": "Sr2Y2Bi2P", "space_group": "I4/mmm", "property": "optical response and colour of a metal", "method": {"name": "r²SCAN+rVV10", "program": "dft", "known_error": "In our tests on 21 metals, its reflectance near 633 nm missed the measured one by 4 percentage points in the median, but by 19 to 28 in copper, TiN and AuAl₂, and in an earlier test by 38 in VN."}, "notes": ["The spectrum is that of independent particles, without local fields or spin–orbit coupling. The free electrons' damping isn't calculated, but taken as 0.1 eV. The transitions between bands are smeared by 0.1 eV, and their lifetimes, which would smooth peaks and dips, are left out.", "A reflectance is a flat surface's at normal incidence, and the colour is that of its mirror reflection in daylight. They and ε are means over polarisations. The film is free-standing and has that mean ε, and the sunlight is AM1.5G. The sphere is far smaller than the wavelength, and a value for a range is a mean over photon energy.", "The lowest plasmon is taken as the first energy at which ε₁ rises through zero with an ε₂ under 2, or under 5 if that zero is sharp. The strongest peak of energy loss can lie far higher. Over 8 eV ε₁ often grazes zero, so the plasmon can be many eV wide, and another zero could have counted. Its energy hasn't been tested against measurement."], "values": {"unscreened_plasma_energy_of_free_electrons_eV": 2.37, "least_unscreened_plasma_energy_over_polarisations_eV": 1.01, "polarisation_of_plasmon_and_onset": "across c", "lowest_plasmon_eV": 12.62, "interband_onset_eV": null, "reflectance_percent": {"450 nm": 42, "550 nm": 35, "633 nm": 34, "650 nm": 34}, "permittivity_at_633_nm": {"ε1": 9.8, "ε2": 8.1}, "interband_ε2": {"0.5 eV": 11, "0.75 eV": 6.9, "1 eV": 5.4, "1.25 eV": 4.3, "1.5 eV": 6.0, "2 eV": 8.6, "3 eV": 10, "5 eV": 6.0}, "colour_CIELAB": {"L*": 66, "a*": 3, "b*": -6, "C*": 7}, "sunlight_absorbed_by_an_opaque_piece_percent": 64, "daylight_through_a_10_nm_film_percent": 41, "width_of_hyperbolic_range_eV": 0.0, "absorption_of_a_small_sphere_in_water_um2_per_um3": {"400 to 700 nm": 12, "700 to 1350 nm": 6.5}, "mean_interband_ε2_from_800_to_2500_nm": 6.1}, "structure": {"cell": {"a": 5.236, "c": 17.136}, "sites": [["Sr", "4e", 0, 0, 0.1737], ["Y", "4c", 0, 0.5, 0], ["Bi", "4e", 0, 0, 0.3717], ["P", "2a", 0, 0, 0]], "relaxed_in": "r²SCAN+rVV10", "starting_structure": "a calculated one from the Alexandria database"}, "ground_state": {"method": "r²SCAN+rVV10", "program": "dft", "energy_above_hull_meV_per_atom": 110, "magnetic_order": "none"}, "notes_on_the_results": {"notes": ["The free electrons' plasma energy is 2.37 eV (2.8 across c and 1.0 along c). The plasmon is given for light polarised across c, where the crystal conducts best. That polarisation's ε₁ first rises through zero at 1.05 eV, but with an ε₂ of 6.5 that is too damped to count as a plasmon. The lowest zero that is sharp, or has little loss, is the plasmon at 12.62 eV.", "Up to 8 eV, the mean ε₂ of the transitions between bands has a local peak of 14 at 3.2 eV. For light polarised across c, the ε₂ of the transitions between bands is already over 1 at 0.3 eV, the lowest energy that is looked at, so no onset is given. A clear window, in which it stays under 1 just above the plasmon, is looked for only where the plasmon lies under 5 eV.", "Between 0.5 and 5 eV, a small sphere of it in water absorbs with its most prominent peak at 1.04 eV, where its cross-section for each volume is 9.4 μm² per μm³ and ε is −0.19 + 6.7i for the polarisation that absorbs most. By 5 eV that cross-section has risen further, to 89. The sphere's plasmon needs ε₁ near −3.5 and a small ε₂.", "From 0.34 eV to 1.04 eV, ε₁ is negative for one polarisation and positive for another, and that is the widest of several such stretches. But to count as hyperbolic it has to be larger in size than ε₂ in both, and no such range is 0.05 eV wide. Within that stretch it comes nearest at 0.74 eV, where ε is −7.6 + 9.4i across c and 5.0 + 6.3i along c."]}, "run_times": {"this_property": ["r²SCAN+rVV10 single point with independent-particle optics (7 atoms, 243 k-points, 124 bands, k·p interpolation between the k-points): 57 s on 4 vCPUs (AMD EPYC)."]}}